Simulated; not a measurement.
{"formula": "K2NaPbF8", "space_group": "P2/m", "property": "magnetic ground state among collinear orders", "method": {"name": "r²SCAN", "program": "dft", "known_error": "On insulators without a U in our tests, it told rightly whether a magnet has a net moment or is an antiferromagnet in 124 of 135, missed measured ordered moments by 0.4 μB on average, and gave an order to 9 of 22 that really have none. Its competing phases and elements may have used any of our builds. Put on one zero, their energies agreed within 0.13 meV per atom in nine of ten, but about one magnetic run in fifty ended in another state."}, "notes": ["The moments are spins alone, and a site's is that within a sphere whose radius is about 0.4 of its atom's shortest bond.", "A label such as F1 counts that element's sites, in the structure's order.", "The values with spin–orbit coupling rest on a further run, with no atom moved and the spins started along c. All the others leave it out.", "Where the moments lie on non-metals, the gap in r²SCAN can be far narrower than a hybrid functional's."], "caution": "Some of these results are doubtful; see the notes after them.", "values": {"magnetic_order": "ferromagnetic", "kind_of_order_is_decided_in_this_method": false, "net_moment_μB_per_formula_unit": 1.0, "magnetisation_T": 0.06, "site_moments_μB": {"F1": 0.48}, "with_spin_orbit": {"sizes_of_spin_moments_μB": {"F": {"from": 0.0, "to": 0.48}}, "net_spin_moment_μB_per_formula_unit": 1.0}, "without_it_on_the_same_k_points": {"sizes_of_spin_moments_μB": {"F": {"from": 0.0, "to": 0.48}}, "net_spin_moment_μB_per_formula_unit": 1.0}}, "structure": {"cell": {"a": 4.466, "b": 7.533, "c": 5.789, "beta": 96.04}, "sites": [["K", "2i", 0, 0.248, 0], ["Na", "1g", 0.5, 0, 0.5], ["Pb", "1h", 0.5, 0.5, 0.5], ["F", "2m", 0.0175, 0, 0.3332], ["F", "2n", 0.0838, 0.5, 0.2984], ["F", "4o", 0.4387, 0.2863, 0.7236]], "relaxed_in": "r²SCAN", "starting_structure": "a calculated one from the Alexandria database"}, "ground_state": {"method": "r²SCAN", "program": "dft", "energy_above_hull_meV_per_atom": 52}, "notes_on_the_results": {"notes": ["The lowest orders that were compared lie within 1 meV per magnetic atom of each other, so in this method the crystal would order only below about 10 K, if at all, unless other pairs of spins couple more strongly.", "The magnetic order is undecided, since the lowest states are too close to rank with confidence. One of them has opposed spins and no net moment, and the values are for another.", "This is the lowest state found from 17 collinear starts. With the full k-points, and relaxed only where that promised a gain, the best other state, in which the share of F1–F1 pairs that are opposed is all at 3.84 Å, none at 4.47 Å and none at 7.53 Å, lies within 0.1 meV per magnetic atom of it. The gap depends on the order: in r²SCAN and on the same k-points, another state, with opposed spins and no net moment, has a gap that is 0.08 eV wider. The atoms that count as magnetic here are 1/4 of the F."]}}